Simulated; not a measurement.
{"formula": "AgCu2F6", "space_group": "P2_1/c", "property": "relaxed structure and formation energy", "method": {"name": "r²SCAN+U (U = 3 eV on Cu)", "program": "dft", "known_error": "On oxides, oxysalts and halides of mono- and divalent Cu in our tests, each left out of the fit of its elements' energies, it missed measured formation enthalpies by 0.02 eV per atom on average. Its competing phases and elements may have used any of our builds. Put on one zero, their energies agreed within 0.13 meV per atom in nine of ten, but about one magnetic run in fifty ended in another state."}, "notes": ["A learned potential took the relaxation's first steps, and DFT finished it. No distortion of lower symmetry was looked for, except any that an order of spins or orbitals brings, so the crystal may be unstable against one.", "The hull is built from a list of measured and predicted phases of these elements, in the same method. Most of those were relaxed by a learned potential and then loosely by DFT, which in a few left the potential's cell as it was.", "The energies of the metals with a U, and of O₂, F₂ and Cl₂, each have a shift that is fitted to measured formation enthalpies.", "A label such as F1 counts that element's sites, in the structure's order.", "The formation energy is relative to fcc Ag, Cu's fitted energy and F₂'s fitted energy.", "Its gap is called direct or indirect in the zone of the magnetic cell, which is twice as large as the crystal's primitive cell and folds its bands.", "r²SCAN+U can choose the wrong magnetic order, or give one to a crystal that really has none.", "Where Cu is beyond divalent, the gap and the moments can be false: r²SCAN with a U gave both to LaCuO₃, whose films are paramagnetic metals (Wang et al., arXiv:2504.07369, 2025).", "With a U, an order of the d orbitals can distort a crystal far more than it really does."], "caution": "Some of these results are doubtful; see the notes after them.", "values": {"formation_energy_eV_per_atom": -1.684, "energy_above_hull_meV_per_atom": 16, "band_gap_eV": 1.23, "gap_is_direct": false, "least_direct_gap_eV": 1.27, "density_g_per_cm3": 5.13, "volume_Å3_per_atom": 12.56, "magnetic_order": "antiferromagnetic", "kind_of_order_is_decided_in_this_method": true, "net_moment_μB_per_formula_unit": 0.0, "dimensions_of_bonding": 3, "is_polar": false, "nearest_neighbours_Å": {"Cu–F": 1.91, "Ag–F": 2.08}, "neighbours": {"Ag": "6 F (2 at 2.08, 2 at 2.12 and 2 at 2.51 Å) [AgF₆ octahedron, uneven bonds, angles 76 to 104°]", "Cu": "6 F (4 at 1.91 to 1.93 and 2 at 2.35 to 2.36 Å) [CuF₆ octahedron, uneven bonds, angles 72 to 104°]", "F1": "2 Cu at 1.91 and 2.35 Å and 1 Ag at 2.12 Å", "F2": "2 Cu at 1.93 and 2.36 Å and 1 Ag at 2.08 Å", "F3": "2 Cu at 1.91 and 1.92 Å (135° apart) and 1 Ag at 2.51 Å"}, "shortest_distances_of_other_pairs_Å": {"Ag–Cu": 3.41, "Cu–Cu": 3.49}, "lowest_mixture_of_other_formulas": [{"formula": "CuF2", "space_group": "P2_1/c", "share_of_atoms": 0.667, "formation_energy_eV_per_atom": -1.878, "structure_is_from": "the Materials Project"}, {"formula": "AgF2", "space_group": "Pbca", "share_of_atoms": 0.333, "formation_energy_eV_per_atom": -1.342, "structure_is_from": "the Materials Project"}], "energy_above_that_mixture_meV_per_atom": 16}, "structure": {"cell": {"a": 4.741, "b": 4.666, "c": 10.756, "beta": 108.13}, "sites": [["Ag", "2a", 0, 0, 0], ["Cu", "4e", 0.3366, 0.0042, 0.3306], ["F", "4e", 0.0572, 0.2044, 0.834], ["F", "4e", 0.2857, 0.6726, 0.984], ["F", "4e", 0.4138, 0.1963, 0.1871]], "relaxed_in": "r²SCAN+U (U = 3 eV on Cu)", "before_relaxation": {"source": "a calculated one from the Alexandria database", "space_group": "P4_2/mnm", "cell": {"a": 4.859, "c": 9.782}, "sites": [["Ag", "2a", 0, 0, 0], ["Cu", "4e", 0, 0, 0.3315], ["F", "4f", 0.3229, 0.3229, 0], ["F", "8j", 0.291, 0.291, 0.316]]}}, "notes_on_the_results": {"notes": ["The crystal's relaxation began in space group P4_2/mnm with 18 atoms in the primitive cell, and didn't keep that symmetry.", "Through its 6 F, Ag shares edges with 2 Cu, and corners with 8 Cu. Through its 6 F, Cu shares edges with 1 Ag and 1 Cu, and corners with 4 Ag and 4 Cu (Cu–F–Cu 133 to 135°).", "Another structure of this formula, one from Alexandria in space group C2/m, lies 8 meV per atom above the crystal.", "In rougher runs, whose k-points may differ, another magnetic order lies only 2.0 meV per Ag or Cu atom above the one that is given, and has a gap in r²SCAN+U that is about 0.3 eV narrower.", "Occupations of the d shells' natural orbitals, out of 1 for each spin, with U = 3 eV on Cu: Cu, majority 1.00, 0.99 × 4 and minority 1.00 × 2, 0.99 × 2, 0.22.", "The electrons with a U may settle in several states, and this is the lowest that a search found in this cell. The orbitals with a U have less symmetry than the starting structure, and the atoms were free to follow.", "The crystal has moments on Ag, which has no U, and in our tests on such compounds the gap in r²SCAN+U was typically a third of HSE06's."]}, "run_times": {"relaxation_and_ground_state": ["The learned potential PET-MAD, first guess at the structure, which DFT may not use (18 atoms): 15 s on 4 vCPUs (AMD EPYC).", "r²SCAN+U single point, 25 runs: from 10 s (18 atoms, 100 k-points, light settings) to 45 s (18 atoms, 100 k-points, spin-polarised, light settings) on 4 vCPUs (AMD EPYC), summing to 11 min.", "r²SCAN+U single point, 37 runs (spin-polarised): from 9 s (18 atoms, 100 k-points, light settings) to 65 s (36 atoms, 64 k-points, light settings) on 16 vCPUs, summing to 14 min.", "r²SCAN+U search for the lowest filling of the orbitals, 3 runs (spin-polarised, light settings): from 32 s (36 atoms, 8 k-points) to 8.4 min (18 atoms, 12 k-points) on 4 vCPUs (AMD EPYC), summing to 17 min.", "r²SCAN+U relaxation, 7 runs (spin-polarised): from 20 s (18 atoms, 192 k-points, 6 steps) to 2.5 min (36 atoms, 128 k-points, 11 steps) on 16 vCPUs (AMD EPYC), summing to 5.6 min.", "r²SCAN+U single point with band energies, 3 runs (36 atoms, 128 k-points, spin-polarised): from 49 s (bands at 15 k-points) to 78 s (bands at 58 k-points) on 16 vCPUs (AMD EPYC), summing to 3.1 min.", "Together these used 7.8 vCPU-hours."]}}